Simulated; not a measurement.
{"formula": "NaV5Br12", "space_group": "P1", "property": "magnetic ordering temperature, exchange couplings and magnons", "method": {"name": "r²SCAN+U+rVV10 (U = 1 eV on V) fit to collinear orders' energies, with a classical Monte Carlo", "program": "The DFT code and UppASD 6.0.2", "known_error": "On oxides and fluorides with a U it was mostly too low, and came within a quarter of the measured ordering temperature for 7 of 9 in our first test but only 1 of 11 in a second, where it gave 0.1 to 2 times the measured one, and it was far too high for a ferromagnetic iodide."}, "notes": ["These values belong to the calculated collinear order, which may well not be the real one, and another order would have others.", "The couplings are from the energies of collinear orders, with the relaxed crystal held. 23 runs were made, in cells of up to 36 atoms. The k-meshes have 24 to 60 points.", "The model leaves out anisotropy, which can hold a collinear order against a small gain.", "The Curie–Weiss temperature is much rougher than an ordering temperature, and can have the wrong sign where couplings compete.", "A coupling's neighbours are the number of such pairs that an atom of its first site has, on average.", "With a U the couplings and magnons may still be too strong. Classical spins order too low, which can hide that in the temperature.", "An element's sites are numbered as they come in the structure.", "The remaining notes are on the crystal's structure and ground state.", "The crystal's structure is within 0.1 Å of space group C2/m.", "In our tests on five chlorides and bromides, the gap in r²SCAN with a U was up to 1.5 eV too narrow.", "r²SCAN+U+rVV10 can choose the wrong magnetic order, or give one to a crystal that really has none.", "With a U, an order of the d orbitals can distort a crystal far more than it really does."], "caution": "Some of these results are doubtful; see the notes after them.", "structure": {"cell": {"a": 6.606, "b": 6.618, "c": 12.62, "alpha": 95.1, "beta": 94.88, "gamma": 119.94}, "sites": [["Na", "1a", 0, 0, 0], ["V", "1a", 0.1665, 0.834, 0.5], ["V", "1a", 0.3325, 0.6648, 1], ["V", "1a", 0.5004, 0.5003, 0.5], ["V", "1a", 0.6657, 0.3314, 0], ["V", "1a", 0.8337, 0.1666, 0.4999], ["Br", "1a", 0.0486, 0.4071, 0.1216], ["Br", "1a", 0.1276, 0.1276, 0.3797], ["Br", "1a", 0.2055, 0.539, 0.6185], ["Br", "1a", 0.3179, 0.3259, 0.8784], ["Br", "1a", 0.4009, 0.0316, 0.1219], ["Br", "1a", 0.4622, 0.794, 0.3814], ["Br", "1a", 0.54, 0.2075, 0.6192], ["Br", "1a", 0.5901, 0.9503, 0.878], ["Br", "1a", 0.6754, 0.6827, 0.1215], ["Br", "1a", 0.7938, 0.4599, 0.3808], ["Br", "1a", 0.8722, 0.8738, 0.6203], ["Br", "1a", 0.9668, 0.6017, 0.8785]], "relaxed_in": "r²SCAN+U+rVV10 (U = 1 eV on V)", "starting_structure": "a guess, made by putting other elements into another crystal's structure, and relaxing or resizing it with learned potentials"}, "values": {"curie_temperature_K": null, "mean_field_temperature_K": null, "curie_weiss_temperature_K": -19, "model_keeps_the_order": false, "magnon_bandwidth_meV": null, "mean_spins_with_what_they_induce_μB": {"V3": 3.0, "V4": 3.0, "V2": 2.0, "V5": 3.0, "V1": 3.0}, "chief_couplings": [{"pair": "V3–V5", "distance_Å": 3.82, "neighbours": 1, "spins": "parallel", "J_meV": -3.0}, {"pair": "V3–V5", "distance_Å": 3.82, "neighbours": 1, "spins": "parallel", "J_meV": -2.7}, {"pair": "V3–V5", "distance_Å": 3.82, "neighbours": 1, "spins": "parallel", "J_meV": -2.1}, {"pair": "V3–V1", "distance_Å": 3.82, "neighbours": 1, "spins": "opposed", "J_meV": -3.6}, {"pair": "V3–V1", "distance_Å": 3.82, "neighbours": 2, "spins": "opposed", "J_meV": -2.6}, {"pair": "V4–V2", "distance_Å": 3.82, "neighbours": 1, "spins": "parallel", "J_meV": 9.4}, {"pair": "V4–V2", "distance_Å": 3.82, "neighbours": 1, "spins": "parallel", "J_meV": 7.0}, {"pair": "V4–V2", "distance_Å": 3.82, "neighbours": 1, "spins": "parallel", "J_meV": 6.7}, {"pair": "V5–V1", "distance_Å": 3.82, "neighbours": 1, "spins": "opposed", "J_meV": -3.7}, {"pair": "V5–V1", "distance_Å": 3.82, "neighbours": 1, "spins": "opposed", "J_meV": -2.9}, {"pair": "V5–V1", "distance_Å": 3.82, "neighbours": 1, "spins": "opposed", "J_meV": -2.4}, {"pair": "V4–V5", "distance_Å": 6.59, "neighbours": 1, "spins": "parallel", "J_meV": -0.6}]}, "ground_state": {"method": "r²SCAN+U+rVV10", "program": "dft", "energy_above_hull_meV_per_atom": 8, "magnetic_order": "ferrimagnetic", "kind_of_order_is_decided_in_this_method": false}, "notes_on_the_results": {"notes": ["They are fitted to E = −Σ J e·e over pairs of unit vectors, so a positive J favours parallel spins. There are 16 couplings, out to 6.6 Å, which take in those of longer bonds. Of the couplings, 3 are too small to tell from none, and taken as none. The fit has no separate term for 8 bonds within that reach, the shortest at 6.59 Å, so their couplings are either missing or taken in by others. The fit misses the energies by 0.25 meV per spin, where those energies span 9.9 meV per spin. So large a misfit could hide weak couplings that matter, so the results are rough.", "All of one atom's couplings add up to: V3 +0.93, V4 +22.5, V2 +23.1, V5 +0.48, V1 +17.8 meV. In such a sum each counts as positive where it favours this order. In the model, parallel spins lie 7.1 meV per spin above this order, with the structure held.", "Cooled in UppASD, the model ends in a spiral or canted state, 0.85 meV per spin below this order. That gain is 11.6% of the cooled state's energy. In that state the V3–V5 pairs at 3.82 Å that are parallel in this order have a mean cosine of −0.36, and the V3–V1 pairs at 3.82 Å that are opposed in this order have a mean cosine of −0.55.", "In a classical Monte Carlo (UppASD) the cooled state orders at 29 K, against 89 K in mean field. Since that state isn't the collinear order that was calculated, neither of its temperatures is given as a value. In one direction its order has next to no stiffness, since its layers or chains are hardly coupled or since couplings cancel, and a lone layer or chain of such spins never quite orders. So the Monte Carlo's figure is only an estimate: the temperature at which the order spreads across the finite sample that was simulated, or across one of its layers. Whether and where the real crystal orders would depend on its anisotropy and on quantum fluctuations, which are left out. In a ferrimagnet the Curie–Weiss temperature describes only the susceptibility far above the transition, and says little about the transition itself.", "With the same couplings, quantum spins that all had one S would have mean-field and Curie–Weiss temperatures (S + 1)/S times as large as these classical ones. But the model's moments differ in size, and if the real spins do too, no such factor holds.", "The remaining notes are on the crystal's structure and ground state.", "The crystal's relaxation began in space group C2/m with 18 atoms in the primitive cell, and didn't keep that symmetry.", "The magnetic order is undecided, since the lowest states are too close to rank with confidence."]}, "run_times": {"this_property": ["r²SCAN+U+rVV10 single point, 23 runs (spin-polarised): from 17 s (18 atoms, 60 k-points) to 2.1 min (36 atoms, 24 k-points) on 16 vCPUs, summing to 26 min.", "UppASD, classical Heisenberg Monte Carlo temperature scan with the model's ground state (5 spins and 13 couplings per cell, supercells of some thousands of spins): 44 s on 16 vCPUs (Intel Xeon).", "Together these used 7.3 vCPU-hours."]}}